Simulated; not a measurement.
{"formula": "Na2PdSnF8", "space_group": "P-1", "property": "electric field gradients and quadrupole couplings", "method": {"name": "r²SCAN", "program": "dft", "known_error": "In our tests on 74 crystals, 83 quadrupole couplings of various elements lay typically 10% from the measured ones, and within 25% four times in five, though small ones can be far off."}, "notes": ["The gradients are for atoms at rest. Vzz is the tensor's principal value of largest size. A coupling is the size of eQVzz/h, for the isotope's tabulated quadrupole moment Q (Stone, IAEA, INDC(NDS)-0833, 2021). A site's number counts its element's sites in the structure's order.", "Spin–orbit coupling is left out, which can move the gradients at and beside Sn. In our tests it moved some heavy elements' by next to nothing, and Bi's in Bi₂Se₃ by over half.", "The remaining notes are on the crystal's structure and ground state.", "In our tests on compounds of Rh, Ir, Pd, Pt or Au with oxygen or a halogen, the gap in r²SCAN was typically 30 to 50% narrower than HSE06's, which may itself be too wide."], "caution": "Some of these results are doubtful; see the notes after them.", "values": {"sites": {"Na": {"Vzz_1e21_V_per_m2": -0.57, "asymmetry": 0.68, "Vzz_axis": "at 30° to its shortest bond (to F)", "isotope": "23Na", "quadrupole_coupling_size_MHz": 1.44, "highest_NQR_line_MHz": 0.776}, "Pd": {"Vzz_1e21_V_per_m2": null}, "Sn": {"Vzz_1e21_V_per_m2": 14.0, "asymmetry": 0.35}, "F1": {"Vzz_1e21_V_per_m2": 11.1, "asymmetry": 0.95}, "F2": {"Vzz_1e21_V_per_m2": 12.5, "asymmetry": 0.11}, "F3": {"Vzz_1e21_V_per_m2": 16.2, "asymmetry": 0.12}, "F4": {"Vzz_1e21_V_per_m2": 11.7, "asymmetry": 0.19}}}, "structure": {"cell": {"a": 4.934, "b": 4.993, "c": 6.989, "alpha": 85.09, "beta": 86.94, "gamma": 85.91}, "sites": [["Na", "2i", 0.4743, 0.4857, 0.7554], ["Pd", "1a", 0, 0, 0], ["Sn", "1b", 0, 0, 0.5], ["F", "2i", 0.1353, 0.1607, 0.7341], ["F", "2i", 0.1603, 0.2721, 0.3235], ["F", "2i", 0.3028, 0.7285, 0.9962], ["F", "2i", 0.3311, 0.7601, 0.4867]], "relaxed_in": "r²SCAN", "starting_structure": "a calculated one from the Alexandria database"}, "ground_state": {"method": "r²SCAN", "program": "dft", "energy_above_hull_meV_per_atom": 57, "magnetic_order": "none"}, "notes_on_the_results": {"notes": ["In 10²¹ V/m², Vzz comes out as −33.2 (asymmetry 0.16) at Pd. That isn't given as a value, since it's what is left of large parts that cancel, on which our codes have disagreed.", "Where the asymmetry is near 1, Vzz's sign and axis say little."]}, "run_times": {"this_property": ["r²SCAN single point with electric field gradients (12 atoms, 240 k-points): 4 s on 16 vCPUs (AMD EPYC)."]}}